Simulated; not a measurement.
{"formula": "Cs3LiTi7O16", "space_group": "P1", "property": "point defect", "of": {"defect": "Ba on Cs's site", "site": ["Cs", "1a", 0.6946, 0.318, 1.0157]}, "method": {"name": "HSE06 supercell at one k-point, with the atoms held where r²SCAN left them after a search in PBEsol, and corrected for its size", "program": "VASP 6.6.1, with our DFT code for the band gap and the permittivities, and pydefect 0.10.1 for the correction"}, "notes": ["Charges from +1 to −1 were calculated, in a supercell of 81 atoms whose images lie 10.3 Å apart. There, at one mean-value k-point, away from Γ, VASP relaxed twelve defect structures with PBEsol, and then, with r²SCAN, the best at each charge that the defect held. A relaxation stops, often at its first step in the second functional, once it is predicted to gain under 4 meV more in the first or 8 meV in the second, and that gain is counted. One that runs out of steps may have up to 50 meV left. The size correction (after Kumagai and Oba) uses a static permittivity of 9 to 55 by axis. Of three sites it is on the one that is lowest at a charge of +1, by 0.00 and 0.19 eV in PBEsol. Its other charges were started only there, and on another site its levels may differ.", "Only the nearest neighbours are listed, so longer bonds may be left out.", "In such a compound of Ti, HSE06's gap may be too wide as well as too narrow, and the levels' depths err with it.", "The remaining notes are on the crystal's structure and ground state.", "In a wide-gap oxide of Ti, V, Nb, Ta, Mo or W, the gap in r²SCAN is typically 0 to 15% below the measured edge of absorption, by our tests."], "caution": "Some of these results are doubtful; see the notes after them.", "values": {"host_band_gap_eV": 4.56, "stable_charges": [1, 0], "further_charges_may_be_stable": true, "transition_levels": [{"charges": "+1/0", "above_valence_band_eV": 3.86, "below_conduction_band_eV": 0.69}]}, "structure": {"cell": {"a": 7.06, "b": 7.089, "c": 8.819, "alpha": 103.73, "beta": 89.93, "gamma": 114.7}, "sites": [["Cs", "1a", 0, 0, 0], ["Cs", "1a", 0.311, 0.6888, 1.0077], ["Cs", "1a", 0.6946, 0.318, 1.0157], ["Li", "1a", 0.0445, 0.6405, 0.3747], ["Ti", "1a", -0.0431, 0.3567, 0.6179], ["Ti", "1a", 0.2035, 0.0981, 0.6194], ["Ti", "1a", 0.285, 0.3971, 0.3735], ["Ti", "1a", 0.449, 0.8498, 0.6183], ["Ti", "1a", 0.5464, 0.145, 0.3906], ["Ti", "1a", 0.7107, 0.6037, 0.6191], ["Ti", "1a", 0.803, 0.8811, 0.3741], ["O", "1a", 0.0545, 0.1639, 0.4429], ["O", "1a", 0.1521, 0.4391, 0.2325], ["O", "1a", 0.0967, 0.272, 0.752], ["O", "1a", 0.2063, 0.5736, 0.5653], ["O", "1a", 0.3134, 0.9241, 0.4522], ["O", "1a", 0.3347, 1.0096, 0.7559], ["O", "1a", 0.3989, 0.2137, 0.2563], ["O", "1a", 0.4502, 0.3349, 0.5756], ["O", "1a", 0.5532, 0.6628, 0.4389], ["O", "1a", 0.6023, 0.7772, 0.7509], ["O", "1a", 0.6567, 0.9834, 0.2566], ["O", "1a", 0.6967, 0.0887, 0.5751], ["O", "1a", 0.7976, 0.4111, 0.4523], ["O", "1a", 0.8911, 0.7357, 0.233], ["O", "1a", 0.8667, 0.5418, 0.7556], ["O", "1a", 0.9388, 0.8413, 0.565]], "relaxed_in": "r²SCAN", "starting_structure": "a guess, made by putting other elements into another crystal's structure, and relaxing or resizing it with learned potentials"}, "ground_state": {"method": "r²SCAN", "program": "our DFT code", "energy_above_hull_meV_per_atom": 0, "magnetic_order": "none"}, "notes_on_the_results": {"notes": ["VASP then ran HSE06 on two of the defect's structures and on the perfect cell, with the atoms held. Those are the states that were stable in r²SCAN or might become so, and the hybrid hasn't tested any other charge. The valence-band top is the perfect cell's highest level, moved by r²SCAN's step from its k-point to the true top, and the gap of 4.6 eV is HSE06's by our DFT code.", "As the Fermi level rises through the gap, the defect's charge goes from +1 to 0. (+1/0) lies 3.86 eV above the valence-band top and 0.69 eV below the conduction-band bottom. No negative state was found to be stable in the gap (but no starting structure put a second electron into the first one's distortion).", "Counting from the valence-band top, the study from r²SCAN's energies, in the same gap, has (+1/0) at 3.85 eV. That study's energy at a charge of 0 isn't plain r²SCAN's, whose self-interaction tends to spread a carrier. The trapped electron's energy is taken from its orbital, as calculated in the same structure without that carrier.", "At a charge of +1, it has 5 O at 2.54 to 3.09 Å, where Cs had 6 O at 2.87 to 3.47 Å (of which 2 O are now 3.48 to 3.59 Å away), and lies 0.7 Å off the site. At a charge of 0, with one unpaired electron and 83% of the atoms' spin on one Ti, it has 4 O at 2.53 to 2.94 Å, where Cs had 6 O at 2.87 to 3.47 Å (of which 2 O are now 3.31 to 3.57 Å away), and lies 0.7 Å off the site.", "With self-interaction taken out, the study in r²SCAN traps an electron 0.71 eV from the conduction-band bottom, at a charge of 0. Methods can differ by half an eV or more on such a carrier, even on one structure.", "At a charge of −1 the extra electrons spread widely from each of the search's usual starting structures that settled in PBEsol, whose conduction band lies too low. So four distorted starting structures were relaxed again at a k-point where that band lies 0.06 eV higher. None gave a settled structure with those electrons localised in the gap. A DX centre isn't ruled out.", "The remaining notes are on the crystal's structure and ground state.", "The crystal's relaxation moved far from the starting structure."], "on_the_method": {"known_error": "Twenty donors' levels were 0.13 eV from measured ones on average, but the eight deeper than 0.1 eV were 0.3 off and the worst 1.2."}}, "run_times": {"this_property": ["Our DFT code, r²SCAN single point (27 atoms, 24 k-points): 28 s on 4 vCPUs (Intel Xeon).", "Our DFT code, HSE06 single point with band energies (27 atoms, 18 k-points, bands at 4 k-points): 3.1 min on 16 vCPUs (Intel Xeon).", "Our DFT code, r²SCAN single point with band energies (27 atoms, 48 k-points, bands at 4 k-points): 10 s on 16 vCPUs (AMD EPYC).", "Our DFT code, r²SCAN DFPT Γ-point phonons, permittivity and Born charges with their ground state (27 atoms, 24 k-points, further k-points of its own for the field's response): 76 s on 16 vCPUs (AMD EPYC).", "pydefect, finite-size charge corrections, 20 runs: 2 to 7 s each on 4 vCPUs (AMD EPYC), summing to 75 s.", "Its runs, timed or not, include those on the perfect crystal, and the semilocal search for the defect's structures."]}}